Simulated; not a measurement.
{"formula": "RbYSnCl6", "space_group": "P312", "property": "electric field gradients and quadrupole couplings", "method": {"name": "r²SCAN+rVV10", "program": "dft", "known_error": "In our tests on 74 crystals, 83 quadrupole couplings of various elements lay typically 10% from the measured ones, and within 25% four times in five, though small ones can be far off."}, "notes": ["The gradients are for atoms at rest. Vzz is the tensor's principal value of largest size. A coupling is the size of eQVzz/h, for the isotope's tabulated quadrupole moment Q (Stone, IAEA, INDC(NDS)-0833, 2021).", "Spin–orbit coupling is left out, which can move the gradients at and beside Sn. In our tests it moved some heavy elements' by next to nothing, and Bi's in Bi₂Se₃ by over half.", "The remaining notes are on the crystal's structure and ground state.", "The gap of a halide in r²SCAN+rVV10 is typically 25 to 35% too narrow, by our tests.", "With spin–orbit coupling a gap in r²SCAN+rVV10 is usually too narrow, so it needn't be nearer the real one than the gap without."], "structure": {"cell": {"a": 7.216, "c": 6.638}, "sites": [["Rb", "1a", 0, 0, 0], ["Y", "1d", "1/3", "2/3", 0.5], ["Sn", "1f", "2/3", "1/3", 0.5], ["Cl", "6l", 0.0198, 0.3829, 0.2711]], "relaxed_in": "r²SCAN+rVV10", "starting_structure": "a calculated one from the Alexandria database"}, "values": {"sites": {"Rb": {"Vzz_1e21_V_per_m2": 0.36, "asymmetry": 0.0, "isotope": "87Rb", "quadrupole_coupling_size_MHz": 1.17, "highest_NQR_line_MHz": 0.585}, "Y": {"Vzz_1e21_V_per_m2": 0.28, "asymmetry": 0.0}, "Sn": {"Vzz_1e21_V_per_m2": 1.52, "asymmetry": 0.0}, "Cl": {"Vzz_1e21_V_per_m2": -4.52, "asymmetry": 0.71, "Vzz_axis": "at 86° to its shortest bond (to Y)", "isotope": "35Cl", "quadrupole_coupling_size_MHz": 8.92, "highest_NQR_line_MHz": 4.82}}}, "ground_state": {"method": "r²SCAN+rVV10", "program": "dft", "energy_above_hull_meV_per_atom": 53, "magnetic_order": "none"}, "notes_on_the_results": {"notes": ["By Löwdin's projections, Cl's p orbital along the axis of Vzz holds 1.91 electrons, and the two across it 1.81 each on average. These counts move charge from anions to cations, so they compare only between sites with like neighbours, and to about 0.03 electron. In our tests an imbalance of under 0.2 electron followed the gradient poorly."]}, "run_times": {"this_property": ["r²SCAN+rVV10 single point with electric field gradients (9 atoms, 150 k-points): 33 s on 4 vCPUs (Intel Xeon).", "r²SCAN+rVV10 single point (9 atoms, 150 k-points): 35 s on 4 vCPUs (Intel Xeon).", "Together these used 4.5 vCPU-minutes."]}}